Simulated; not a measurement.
{"film": "amorphous Y₂Si₂O₇", "guest": "Cd", "charge": "+2", "method": "Plane-wave PAW DFT in our DFT code, at Γ, in fixed periodic cells with one added atom of the guest. Many starts were proposed by a learned potential, and r²SCAN found every structure here, with a cutoff of 330 eV, coarse grids and a held total spin. Energies are single points at those structures, with a free spin and the program's search for lower electronic states, in r²SCAN, r²SCAN+rVV10 and PBEsol at 570 eV, and in HSE06 and DD-PBE0 at 510 eV. (The cutoffs are smooth, and the program's warnings quote their upper ends, 10% higher.) Another method may prefer another site, spin or path than r²SCAN's. DD-PBE0 is PBE0 with 1/ε∞ of exact exchange, here 0.32. A full shell with a wide gap was tested for a magnetic state only in r²SCAN. There is no spin–orbit coupling, and no thermal or zero-point term. A cell's highest filled and lowest empty Kohn–Sham levels are given where they lie at the guest, shifted for its images, which can put them outside the gap.", "cells": "The film is modelled by 5 periodic cells, with no surface, which were chosen from 8 for a low energy and a wide gap. They were quenched from the melt, with springs to keep hot anions from pairing: 5 by the learned potential NEP89, under 1 GPa, at a median of about 9 K/ps. The learned potential PET-MAD-S 1.6 then annealed each briefly and kept whichever of 210 or more local disturbances lowered it, and r²SCAN+rVV10 relaxed it to zero stress. This record uses 2 of them.", "check_against_measurements": "This film and charge haven't been checked. In the method's main check, which it missed, singly charged ions' barriers in SiO₂ and As₂Se₃ were about a quarter too low. Six looser comparisons were from 56% too low to 31% too high, and four disputed or doubtful measurements were missed by factors of 2 to 9.", "known_errors": "Cells' barriers scatter by a median 21% of their mean. A missed chain leaves a barrier too high, and a missed site too low. Searched twice as hard from another seed, 11 barriers under 2.8 eV moved by a mean of 7% (37% at worst). Higher ones are usually too high: 11 moved by a mean of 12% (39% at worst), mostly downwards. The RPA, at r²SCAN's structures, differed from 113 full shells' barriers by a mean of 4%, and VASP's r²SCAN from 14 barriers by 1%. In cells four times as large, 9 barriers at charge +1 moved by a mean of 1.4%, and 3 other saddles weren't found again. Real films have rarer and deeper traps, and other defects, than a few small cells do.", "film_alone": {"atoms_in_a_cell": {"O": 70, "Si": 20, "Y": 20}, "density_g_per_cm3": 4.04, "r²SCAN_permittivity_at_Γ_as_a_median_of_three_cells": {"static": 10.99, "optical": 3.09}, "gap_at_Γ_eV": {"r²SCAN": 4.9, "r²SCAN+rVV10": 4.79, "PBEsol": 4.26, "HSE06": 6.02, "DD-PBE0": 7.46}}, "definitions": "A cell's barrier is the highest top on the lowest chain of hops found that takes the guest from its lowest site to a site at least 10 Å away, and counts from the lowest site. The search, in r²SCAN, pulled the guest from the low sites in many directions, ran elastic bands between some of them, converged the saddles that mattered, and relaxed to both sides of each. The other methods were run only at the first site and r²SCAN's one or two highest tops, so they can miss their own highest. It's that atom's own barrier, with no field and no other defect. The charge is the whole cell's, and the barrier has no correction for its images. The film's strain energy is that of its atoms as they stand, with the guest taken away, over the untouched film. Its lasting change compares the last site with the first, each emptied and relaxed. Two of the film's atoms count as bonded up to 0.33 Å over their covalent radii's sum, unless both are Si, Ge, B or P and they share two or more N, O or C neighbours. A bond is listed as broken or made only if their distance also changes by over 0.5 Å, and a metal's contacts with metals, Si or Ge aren't listed.", "this_charge's_mean_energy_over_the_stablest_at_mid-gap_eV": {"r²SCAN": 0.0, "HSE06": 0.0}, "methods_spread_percent_of_r²SCAN's": 11, "methods_agree_on_the_cells'_order": true, "by_cell": {"cell 1": {"search": "14 paths that a learned potential proposed, 774 pulls (11 of them drawing together atoms of the film that had lost a bond) and 26 bands met 190 sites and 68 converged saddles, in 28,117 force calls, of which the last 7,152 gained little or nothing. It had gone on from a lower site that was found after it first ended.", "r²SCAN": {"lowest_site": {"film's_bonds_changed": {"broken": {"Y–O": 8, "Si–O": 1}, "made": {"Y–O": 5, "Si–O": 1}}, "neighbours_Å": "O 2.15, O 2.17, O 2.25, O 2.40, O 2.41", "guest's_Bader_charge_e": 1.28, "cell's_moment_μB": 0, "highest_filled_level": {"over_the_film's_valence_edge_eV": -0.28, "share_on_the_guest": 0.05}, "film's_strain_energy_eV": 2.31, "atoms_within_3.6_Å_of_the_guest_xyz": "O 2.07 0.33 -0.49; O -0.59 -1.03 1.82; O -0.30 0.48 -2.18; O 0.07 2.40 0.10; O 1.12 -2.09 -0.42; O -2.49 1.49 0.40; Si -1.51 2.67 -0.14; Y -2.45 0.30 2.28; O 2.59 0.13 2.18; Y 2.26 2.45 -0.74; Y 3.08 -1.43 0.59; Y 2.33 -0.60 -2.47; Y -1.35 -3.05 0.91; Si -1.02 1.76 -2.85; Si 0.64 -3.09 -1.59; O -0.65 1.28 3.24"}, "highest_top": {"distance_from_the_lowest_site_Å": 4.1, "film's_bonds_changed_since_then": {"broken": {"Y–O": 6, "Si–O": 1}, "made": {"Y–O": 9, "Si–O": 1}}, "neighbours_Å": "O 2.16, O 2.19, O 2.19, O 2.25, O 2.29, O 2.48", "guest's_Bader_charge_e": 1.28, "cell's_moment_μB": 0, "film's_strain_energy_eV": 3.91, "atoms_within_3.6_Å_of_the_guest_xyz": "O 0.88 1.55 1.22; O 1.96 -0.95 0.11; O -2.10 0.01 0.61; O -0.56 -2.04 0.76; O 0.07 1.26 -1.91; O -0.29 -1.37 -2.05; Si -0.70 0.05 -2.71; Y 1.78 -0.12 2.42; Y -0.31 3.01 -0.45; Si -2.04 -1.92 1.33; Y 0.72 -3.01 -0.70; Si 3.34 -0.46 -0.60; Si -2.93 1.33 1.18; O -2.08 2.66 0.85; O -2.27 0.36 -2.67"}, "hops": [{"top_eV": 1.88, "neighbours_at_the_top_Å": "O 2.13, O 2.16, O 2.20, O 2.37", "next_site_eV": 1.12, "neighbours_there_Å": "O 2.21, O 2.24, O 2.29, O 2.34, O 2.36", "guest_moves_Å": 0.3, "film's_largest_move_Å": 1.3, "lesser_sites_passed": 1}, {"top_eV": 3.0, "neighbours_at_the_top_Å": "O 2.10, O 2.10, O 2.41, O 2.50, O 2.60, O 2.70", "next_site_eV": 2.35, "neighbours_there_Å": "O 2.06, O 2.18, O 2.19, O 2.36, O 2.37, O 2.61", "guest_moves_Å": 3.5, "film's_largest_move_Å": 2.8, "lesser_sites_passed": 1}, {"top_eV": 3.31, "neighbours_at_the_top_Å": "O 2.16, O 2.19, O 2.19, O 2.25, O 2.29, O 2.48", "next_site_eV": 2.67, "neighbours_there_Å": "O 2.13, O 2.15, O 2.18, O 2.19, O 2.32, O 2.48", "guest_moves_Å": 0.4, "film's_largest_move_Å": 1.3, "lesser_sites_passed": 1}, {"top_eV": 3.21, "neighbours_at_the_top_Å": "O 2.09, O 2.09, O 2.10, O 2.49, O 2.60, Y 2.79", "next_site_eV": 1.82, "neighbours_there_Å": "O 2.32, O 2.38, O 2.44, O 2.51, O 2.59", "guest_moves_Å": 4.4, "film's_largest_move_Å": 1.2, "lesser_sites_passed": 1}, {"top_eV": 3.26, "neighbours_at_the_top_Å": "O 2.03, O 2.05, O 2.64", "next_site_eV": 2.81, "neighbours_there_Å": "O 2.10, O 2.23, O 2.37, O 2.41, O 2.53, O 2.68", "guest_moves_Å": 6.1, "film's_largest_move_Å": 3.5, "lesser_sites_passed": 4}], "film's_bonds_changed_at_the_end": {"broken": {"Y–O": 27, "Si–O": 2}, "made": {"Y–O": 23, "Si–O": 2}}, "lasting_change_in_the_film_eV": 2.13}}, "cell 2": {"search": "5 paths that a learned potential proposed, 475 pulls (5 of them drawing together atoms of the film that had lost a bond) and 15 bands met 158 sites and 41 converged saddles, in 19,346 force calls, of which the last 7,383 gained little or nothing.", "r²SCAN": {"lowest_site": {"film's_bonds_changed": {"broken": {"Y–O": 20, "Si–O": 1}, "made": {"Y–O": 19, "Si–O": 2}}, "neighbours_Å": "O 2.18, O 2.23, O 2.24, O 2.26, O 2.36", "guest's_Bader_charge_e": 1.37, "cell's_moment_μB": 0, "film's_strain_energy_eV": 1.53, "atoms_within_3.6_Å_of_the_guest_xyz": "O 2.03 0.06 -0.80; O -1.82 -0.01 -1.30; O 0.08 -2.04 -0.92; O 0.05 -0.74 2.13; O -0.68 1.97 1.10; O -0.15 2.26 -1.49; Si -0.60 3.02 -0.12; O -2.02 -2.13 1.03; Si -1.26 -1.65 2.39; Si -3.25 0.19 -0.57; Y -0.57 -1.41 -2.94; Si 2.97 1.35 -1.10; Y 1.26 0.87 3.13; O 2.97 0.49 1.79; O -3.29 0.94 0.89; Si 0.86 -3.41 -0.61"}, "highest_top": {"distance_from_the_lowest_site_Å": 8.6, "film's_bonds_changed_since_then": {"broken": {"Y–O": 16}, "made": {"Y–O": 16}}, "neighbours_Å": "O 2.14, O 2.15, O 2.22, O 2.55", "guest's_Bader_charge_e": 1.33, "cell's_moment_μB": 0, "lowest_empty_level": {"over_the_film's_valence_edge_eV": 3.52, "share_on_the_guest": 0.28}, "film's_strain_energy_eV": 2.39, "atoms_within_3.6_Å_of_the_guest_xyz": "O 0.69 -0.39 -1.99; O 1.15 0.72 1.66; O -2.20 -0.12 -0.28; O -1.45 0.51 2.04; O 2.21 1.45 -0.58; Si -2.40 -0.56 1.27; Si 2.13 0.39 -1.82; O 0.77 -2.72 0.00; O -1.20 1.67 -2.02; Si 2.00 1.92 0.99; O -1.64 -1.94 1.69; Si -2.50 0.83 -1.62; Y 0.10 -0.74 3.24; O -1.87 -2.86 -0.87; O 3.18 -0.78 -1.40"}, "hops": [{"top_eV": 2.93, "neighbours_at_the_top_Å": "O 2.08, O 2.24, O 2.32, O 2.46, Y 3.01", "next_site_eV": 0.96, "neighbours_there_Å": "O 2.15, O 2.26, O 2.28, O 2.40, O 2.50", "guest_moves_Å": 4.3, "film's_largest_move_Å": 1.8, "lesser_sites_passed": 1}, {"top_eV": 1.34, "neighbours_at_the_top_Å": "O 2.11, O 2.11, O 2.51, O 2.65, Y 3.24", "next_site_eV": 1.05, "neighbours_there_Å": "O 2.11, O 2.14, O 2.18, O 2.51", "guest_moves_Å": 1.8, "film's_largest_move_Å": 0.9}, {"top_eV": 2.03, "neighbours_at_the_top_Å": "O 2.10, O 2.13, O 2.42, O 2.51", "next_site_eV": 1.25, "neighbours_there_Å": "O 2.11, O 2.13, O 2.22, O 2.50", "guest_moves_Å": 0.3, "film's_largest_move_Å": 2.9, "lesser_sites_passed": 1}, {"neighbours_at_the_top_Å": "O 2.14, O 2.15, O 2.22, O 2.55", "next_site_eV": 2.56, "neighbours_there_Å": "O 2.14, O 2.17, O 2.18, O 2.39, O 2.45", "guest_moves_Å": 4.1, "film's_largest_move_Å": 0.4}, {"top_eV": 2.96, "neighbours_at_the_top_Å": "O 2.05, O 2.09, O 2.41, O 2.55", "next_site_eV": 2.65, "neighbours_there_Å": "O 2.12, O 2.27, O 2.30, O 2.35, O 2.41", "guest_moves_Å": 2.2, "film's_largest_move_Å": 0.5}], "film's_bonds_changed_at_the_end": {"broken": {"Y–O": 20}, "made": {"Y–O": 19}}, "lasting_change_in_the_film_eV": 0.67}}}, "doubts": ["Some of these results are doubtful; see the notes after them."], "notes_on_the_results": {"doubts": ["In cell 1 the guest leaves the film damaged, so a lower way probably exists, which may be a collective one.", "In the single step over the highest top in cell 1, one of the film's atoms moves 1.0 Å, and the guest only 0.2 Å. That may be what frees the guest, or a lower chain may avoid it.", "In cell 2 the guest leaves the film damaged, so a lower way probably exists, which may be a collective one."]}, "run_times": ["further relaxations at one charge, in r²SCAN at the searches' cutoff, in our DFT code, 2 runs (111 atoms): 62 to 64 s each on one H100.", "a stretch of the search for hops, in r²SCAN at the searches' cutoff, in our DFT code, 6 runs (111 atoms): 292 to 1,750 s each on one H100.", "searches for saddles and their ends with a learned potential, and not DFT, 6 runs (111 atoms): 318 to 634 s each on one shared H100.", "saddles from proposed paths, in r²SCAN at the searches' cutoff, in our DFT code, 3 runs (111 atoms): 91 to 147 s each on one H100.", "relaxations of the film with the guest taken out, in r²SCAN at the searches' cutoff, in our DFT code, 3 runs (110 atoms): 174 to 520 s each on 4 vCPUs (AMD EPYC 9755).", "single points in r²SCAN, with the search for lower states, in our DFT code, 9 runs (110 to 111 atoms): 95 to 823 s each on 8 vCPUs (AMD EPYC 9755).", "single points in r²SCAN, then r²SCAN+rVV10, then PBEsol, with the search for lower states, in our DFT code, 6 runs (111 atoms): 139 to 202 s each on 8 vCPUs (AMD EPYC 9755).", "single points in HSE06, then DD-PBE0, with the search for lower states, in our DFT code, 6 runs (111 atoms): 16 to 26 s each on one H100.", "bands that could complete a lower chain, in r²SCAN at the searches' cutoff, in our DFT code (111 atoms): 19 s on one H100."]}